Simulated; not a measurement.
{"formula": "Ca2Pt9Ga6", "space_group": "P6/mmm", "property": "electric field gradients and quadrupole couplings", "method": {"name": "r²SCAN", "program": "dft", "known_error": "These runs use's own PAW data, which differ from the ground state's."}, "notes": ["The gradients are for atoms at rest. Vzz is the tensor's principal value of largest size. A coupling is the size of eQVzz/h, for the isotope's tabulated quadrupole moment Q (Stone, IAEA, INDC(NDS)-0833, 2021). A site's number counts its element's sites in the structure's order.", "Spin–orbit coupling is left out, which can move the gradients at and beside Pt. In our tests it moved some heavy elements' by next to nothing, and Bi's in Bi₂Se₃ by over half."], "caution": "Some of these results are doubtful; see the notes after them.", "values": {"sites": {"Ca": {"Vzz_1e21_V_per_m2": 1.2, "asymmetry": 0.0, "isotope": "43Ca", "quadrupole_coupling_size_MHz": 1.19, "highest_NQR_line_MHz": 0.254}, "Pt1": {"Vzz_1e21_V_per_m2": -13.0, "asymmetry": 0.84, "Vzz_axis": "at right angles to c"}, "Pt2": {"Vzz_1e21_V_per_m2": -16.2, "asymmetry": 0.53, "Vzz_axis": "at right angles to c"}, "Ga1": {"Vzz_1e21_V_per_m2": -8.64, "asymmetry": 0.0, "isotope": "69Ga", "quadrupole_coupling_size_MHz": 35.7, "highest_NQR_line_MHz": 17.9}, "Ga2": {"Vzz_1e21_V_per_m2": -7.61, "asymmetry": 0.0, "isotope": "69Ga", "quadrupole_coupling_size_MHz": 31.5, "highest_NQR_line_MHz": 15.7}}}, "structure": {"cell": {"a": 5.596, "c": 11.724}, "sites": [["Ca", "2e", 0, 0, 0.1956], ["Pt", "3f", 0.5, 0, 0], ["Pt", "6i", 0.5, 0, 0.332], ["Ga", "2d", "1/3", "2/3", 0.5], ["Ga", "4h", "1/3", "2/3", 0.1655]], "relaxed_in": "r²SCAN", "starting_structure": "a calculated one from the Alexandria database"}, "ground_state": {"method": "r²SCAN", "program": "dft", "energy_above_hull_meV_per_atom": 82, "magnetic_order": "none"}, "notes_on_the_results": {"notes": ["By Löwdin's projections in the DFT code, Pt1's d orbitals hold 9.04 electrons, and dxy + dx²−y² − (dxz + dyz)/2 − dz² is +0.17, with z along the axis of Vzz; Pt2's d orbitals hold 9.05 electrons, and dxy + dx²−y² − (dxz + dyz)/2 − dz² is +0.16, with z along the axis of Vzz. These counts move charge from anions to cations, so they compare only between sites with like neighbours, and to about 0.03 electron. A positive imbalance makes Vzz more positive, but uneven p orbitals, which aren't counted, often outweigh it.", "The gradient at Pt1 and Pt2 is what is left of large parts that cancel.", "At Ca, Ga1 and Ga2, a coarser mesh of k-points may change the gradient by up to a quarter, or by 0.04 × 10²¹ V/m² where it is small.", "We haven't compared a gradient at Pt1 and Pt2 with measurement, so the known error doesn't cover it.", "Where the asymmetry is near 1, Vzz's sign and axis say little."]}, "run_times": {"this_property": ["r²SCAN single point with electric field gradients (17 atoms, 864 k-points): 2.7 min on 4 vCPUs (Intel Xeon).", "r²SCAN single point with electric field gradients on a coarser k-mesh as a check (17 atoms, 405 k-points): 60 s on 4 vCPUs (Intel Xeon).", "r²SCAN single point (17 atoms, 405 k-points): 31 s on 16 vCPUs (Intel Xeon).", "Together these used 23 vCPU-minutes."]}}